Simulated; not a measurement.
{"formula": "NH4CsI2", "space_group": "I4_1/amd", "property": "effective masses", "method": {"name": "r²SCAN+rVV10 without spin–orbit coupling or phonons, as the bare bands' conductivity masses, averaged over each edge's carriers at 300 K", "program": "The DFT code and BoltzTraP2 26.3.1", "known_error": "In our tests against HSE06 with spin–orbit coupling, r²SCAN's mean masses were 8% off for the electrons of 12 semiconductors and 13% off for the holes of nine, which were mostly too light."}, "notes": ["A carrier's mass is the harmonic mean over directions.", "The distance to the next band is the least at one k-point, among the states within 0.1 eV of the edge.", "Spin–orbit coupling on its heavy atoms can change the masses markedly.", "Spin–orbit coupling splits a degenerate valence top, and can make the holes' density-of-states mass lighter.", "The remaining notes are on the crystal's structure and ground state.", "The gap in r²SCAN+rVV10 is typically 20 to 30% too narrow, by our tests.", "With spin–orbit coupling a gap in r²SCAN+rVV10 is usually too narrow, so it needn't be nearer the real one than the gap without."], "values": {"electron_mass_mₑ": 0.36, "electron_masses_by_direction_mₑ": {"in the ab plane": 0.36, "along c": 0.35}, "electron_density_of_states_mass_mₑ": 0.35, "effective_density_of_conduction_states_at_300_K_per_cm3": 5.3e+18, "conduction_bottom_at": "Γ", "distance_to_the_next_conduction_band_eV": 0.85, "hole_mass_mₑ": 2.5, "hole_masses_by_direction_mₑ": {"in the ab plane": 2.0, "along c": 5.4}, "hole_density_of_states_mass_mₑ": 6.6, "effective_density_of_valence_states_at_300_K_per_cm3": 4.3e+20, "valence_top_at": "Γ", "distance_to_the_next_valence_band_eV": 0.0}, "structure": {"origin_choice": 2, "cell": {"a": 7.444, "c": 14.919}, "sites": [["Cs", "4a", 0, 0.75, 0.125], ["N", "4b", 0, 0.25, 0.375], ["H", "16h", 0, 0.1372, 0.4144], ["I", "8e", 0, 0.25, 0.1364]], "relaxed_in": "r²SCAN+rVV10", "starting_structure": "a calculated one from the Alexandria database"}, "ground_state": {"method": "r²SCAN+rVV10", "program": "dft", "energy_above_hull_meV_per_atom": 36, "magnetic_order": "none"}, "notes_on_the_results": {"notes": ["Two bands meet at the valence top, to within 5 meV."]}, "run_times": {"this_property": ["r²SCAN+rVV10 single point with band energies, 6 runs (16 atoms, 3×3×3 k-mesh): from 6 s (bands at 20 k-points) to 30 s (bands at 320 k-points) on 16 vCPUs (Intel Xeon), summing to 1.7 min.", "r²SCAN+rVV10 single point with band energies (16 atoms, 3×3×3 k-mesh, bands at 1 k-point): 8 s on 4 vCPUs (Intel Xeon).", "BoltzTraP2, band interpolation and Boltzmann transport (16 atoms, 10 bands, 400 irreducible k-points): 13 s on 4 vCPUs (AMD EPYC).", "Together these used 28 vCPU-minutes."]}}